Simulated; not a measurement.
{"formula": "MgCd2Se2S", "space_group": "Cmc2_1", "property": "shifts of the vibrations at Γ with pressure", "method": {"name": "harmonic modes at Γ, from force constants by displacements in r²SCAN+rVV10, in cells with 2% less and more volume, with the shape and atoms relaxed", "program": "The DFT code, with our own scripts for the modes and their slopes", "known_error": "In our tests on 14 insulators without moments, half of 62 measured slopes, all under 10 cm⁻¹ per GPa, were met within 0.4, and nine in ten within 1.1."}, "notes": ["A Grüneisen parameter is −d ln ν/d ln V, and a slope is that times the frequency over the bulk modulus, both at zero pressure and 0 K.", "Under 50 cm⁻¹ neither a Grüneisen parameter nor a slope counts as a value, since a small error in the forces can change them much.", "In our tests, two codes' Grüneisen parameters differed by up to 0.15 for lines above 170 cm⁻¹, and mostly by up to 0.4 for those from 90 to 150, and none under 90 was compared. For a line near 90 cm⁻¹ that pressure softens fast, they were −5.9 and −4.4.", "Polar modes are taken at their transverse frequencies.", "The remaining notes are on the crystal's structure and ground state.", "The gap in r²SCAN+rVV10 is typically 20 to 30% too narrow, by our tests."], "structure": {"cell": {"a": 12.679, "b": 7.286, "c": 6.844}, "sites": [["Mg", "4a", 0, 0.153, 0], ["Cd", "8b", 0.1608, 0.3266, 0.4818], ["Se", "8b", 0.1607, 0.327, 0.869], ["S", "4a", 0, 0.1538, 0.3571]], "relaxed_in": "r²SCAN+rVV10", "starting_structure": "a calculated one from the Alexandria database"}, "values": {"highest_mode_slope_cm-1_per_GPa": 12.8, "highest_mode_gruneisen_parameter": 2.02, "least_gruneisen_parameter_of_modes_from_50_cm-1": -1.0, "modes": [{"frequency_cm-1": 39, "symmetry": "A1", "allowed_in": "Raman and infrared", "gruneisen_parameter": null, "slope_cm-1_per_GPa": null, "kinetic_energy_and_motion": "Cd 62%, Se 32%"}, {"frequency_cm-1": 40, "symmetry": "A2", "allowed_in": "Raman", "gruneisen_parameter": null, "slope_cm-1_per_GPa": null, "kinetic_energy_and_motion": "Cd 63%, Se 29%"}, {"frequency_cm-1": 56, "symmetry": "B1", "allowed_in": "Raman and infrared", "gruneisen_parameter": -1.0, "slope_cm-1_per_GPa": -1.0, "kinetic_energy_and_motion": "Cd 75%, Se 25%"}, {"frequency_cm-1": 58, "symmetry": "A2", "allowed_in": "Raman", "gruneisen_parameter": -0.9, "slope_cm-1_per_GPa": -1.0, "kinetic_energy_and_motion": "Cd 76%, Se 20%"}, {"frequency_cm-1": 69, "symmetry": "B2", "allowed_in": "Raman and infrared", "gruneisen_parameter": -0.7, "slope_cm-1_per_GPa": -0.8, "kinetic_energy_and_motion": "Cd 69%, Se 18%"}, {"frequency_cm-1": 71, "symmetry": "A2", "allowed_in": "Raman", "gruneisen_parameter": -0.7, "slope_cm-1_per_GPa": -0.9, "kinetic_energy_and_motion": "Cd 55%, Se 38%"}, {"frequency_cm-1": 73, "symmetry": "A1", "allowed_in": "Raman and infrared", "gruneisen_parameter": -1.0, "slope_cm-1_per_GPa": -1.3, "kinetic_energy_and_motion": "Cd 68%, Se 18%"}, {"frequency_cm-1": 78, "symmetry": "B2", "allowed_in": "Raman and infrared", "gruneisen_parameter": -0.7, "slope_cm-1_per_GPa": -1.0, "kinetic_energy_and_motion": "Cd 58%, Se 29%"}, {"frequency_cm-1": 79, "symmetry": "B1", "allowed_in": "Raman and infrared", "gruneisen_parameter": -0.6, "slope_cm-1_per_GPa": -0.9, "kinetic_energy_and_motion": "Cd 70%, Se 23%"}, {"frequency_cm-1": 112, "symmetry": "A1", "allowed_in": "Raman and infrared", "gruneisen_parameter": -0.6, "slope_cm-1_per_GPa": -1.2, "kinetic_energy_and_motion": "S 41%, Mg 37%, Cd 22%"}, {"frequency_cm-1": 142, "symmetry": "A2", "allowed_in": "Raman", "gruneisen_parameter": 1.2, "slope_cm-1_per_GPa": 3.0, "kinetic_energy_and_motion": "Cd 46%, Se 45%"}, {"frequency_cm-1": 142, "symmetry": "B1", "allowed_in": "Raman and infrared", "gruneisen_parameter": 1.2, "slope_cm-1_per_GPa": 3.0, "kinetic_energy_and_motion": "Cd 49%, Se 40%"}, {"frequency_cm-1": 148, "symmetry": "A1", "allowed_in": "Raman and infrared", "gruneisen_parameter": 1.3, "slope_cm-1_per_GPa": 3.4, "kinetic_energy_and_motion": "Se 57%, Cd 35%"}, {"frequency_cm-1": 151, "symmetry": "B2", "allowed_in": "Raman and infrared", "gruneisen_parameter": 0.9, "slope_cm-1_per_GPa": 2.5, "kinetic_energy_and_motion": "Cd 61%, Se 20%"}, {"frequency_cm-1": 170, "symmetry": "B1", "allowed_in": "Raman and infrared", "gruneisen_parameter": 1.46, "slope_cm-1_per_GPa": 4.5, "kinetic_energy_and_motion": "Se 77%, Cd 23%"}, {"frequency_cm-1": 173, "symmetry": "A1", "allowed_in": "Raman and infrared", "gruneisen_parameter": 1.55, "slope_cm-1_per_GPa": 4.8, "kinetic_energy_and_motion": "Se 65%, Cd 29%"}, {"frequency_cm-1": 175, "symmetry": "A2", "allowed_in": "Raman", "gruneisen_parameter": 1.53, "slope_cm-1_per_GPa": 4.8, "kinetic_energy_and_motion": "Se 76%, Cd 23%"}, {"frequency_cm-1": 177, "symmetry": "B2", "allowed_in": "Raman and infrared", "gruneisen_parameter": 1.36, "slope_cm-1_per_GPa": 4.3, "kinetic_energy_and_motion": "Se 78%"}, {"frequency_cm-1": 179, "symmetry": "B2", "allowed_in": "Raman and infrared", "gruneisen_parameter": 1.54, "slope_cm-1_per_GPa": 4.9, "kinetic_energy_and_motion": "Se 68%, Cd 27%"}, {"frequency_cm-1": 181, "symmetry": "A2", "allowed_in": "Raman", "gruneisen_parameter": 1.61, "slope_cm-1_per_GPa": 5.2, "kinetic_energy_and_motion": "Se 74%, Cd 25%"}, {"frequency_cm-1": 185, "symmetry": "B1", "allowed_in": "Raman and infrared", "gruneisen_parameter": 1.69, "slope_cm-1_per_GPa": 5.6, "kinetic_energy_and_motion": "Se 76%, Cd 23%"}, {"frequency_cm-1": 186, "symmetry": "A1", "allowed_in": "Raman and infrared", "gruneisen_parameter": 1.68, "slope_cm-1_per_GPa": 5.6, "kinetic_energy_and_motion": "Se 74%, Cd 24%"}, {"frequency_cm-1": 206, "symmetry": "B2", "allowed_in": "Raman and infrared", "gruneisen_parameter": 1.46, "slope_cm-1_per_GPa": 5.4, "kinetic_energy_and_motion": "S 33%, Se 31%, Mg 20%"}, {"frequency_cm-1": 230, "symmetry": "B2", "allowed_in": "Raman and infrared", "gruneisen_parameter": 0.93, "slope_cm-1_per_GPa": 3.8, "kinetic_energy_and_motion": "S 47%, Mg 29%, Se 17%"}, {"frequency_cm-1": 243, "symmetry": "A1", "allowed_in": "Raman and infrared", "gruneisen_parameter": 1.19, "slope_cm-1_per_GPa": 5.2, "kinetic_energy_and_motion": "S 53%, Mg 24%"}, {"frequency_cm-1": 257, "symmetry": "A2", "allowed_in": "Raman", "gruneisen_parameter": 1.61, "slope_cm-1_per_GPa": 7.4, "kinetic_energy_and_motion": "S 81%; stretches Cd–S"}, {"frequency_cm-1": 264, "symmetry": "B1", "allowed_in": "Raman and infrared", "gruneisen_parameter": 1.65, "slope_cm-1_per_GPa": 7.8, "kinetic_energy_and_motion": "S 80%; stretches Cd–S"}, {"frequency_cm-1": 278, "symmetry": "B1", "allowed_in": "Raman and infrared", "gruneisen_parameter": 1.59, "slope_cm-1_per_GPa": 7.9, "kinetic_energy_and_motion": "Mg 77%, Se 15%"}, {"frequency_cm-1": 280, "symmetry": "A2", "allowed_in": "Raman", "gruneisen_parameter": 1.71, "slope_cm-1_per_GPa": 8.6, "kinetic_energy_and_motion": "Mg 73%, Se 18%"}, {"frequency_cm-1": 305, "symmetry": "A1", "allowed_in": "Raman and infrared", "gruneisen_parameter": 1.84, "slope_cm-1_per_GPa": 10.1, "kinetic_energy_and_motion": "Mg 60%, S 34%; stretches Mg–S"}, {"frequency_cm-1": 330, "symmetry": "B2", "allowed_in": "Raman and infrared", "gruneisen_parameter": 1.88, "slope_cm-1_per_GPa": 11.2, "kinetic_energy_and_motion": "Mg 51%, S 47%; stretches Mg–S"}, {"frequency_cm-1": 339, "symmetry": "B2", "allowed_in": "Raman and infrared", "gruneisen_parameter": 1.72, "slope_cm-1_per_GPa": 10.5, "kinetic_energy_and_motion": "Mg 64%, S 36%; stretches Mg–S"}, {"frequency_cm-1": 352, "symmetry": "A1", "allowed_in": "Raman and infrared", "gruneisen_parameter": 2.02, "slope_cm-1_per_GPa": 12.8, "kinetic_energy_and_motion": "Mg 52%, S 48%; stretches Mg–S"}], "bulk_modulus_GPa": 56, "percent_change_of_axes_for_1_percent_of_volume": {"a": 0.33, "b": 0.34, "c": 0.32}}, "ground_state": {"method": "r²SCAN+rVV10", "program": "dft", "energy_above_hull_meV_per_atom": 42, "magnetic_order": "none"}, "notes_on_the_results": {"notes": ["A separate calculation of its harmonic spectrum, by frozen waves, found no imaginary mode at its own wavevectors."]}, "run_times": {"this_property": ["r²SCAN+rVV10 relaxation in a fixed cell, 6 runs (12 atoms, 120 k-points): from 14 s (1 step) to 35 s (5 steps) on 16 vCPUs (AMD EPYC), summing to 2.5 min.", "r²SCAN+rVV10 finite-difference Γ-point phonons with their ground state, 3 runs (12 atoms, 60 k-points): 77 to 91 s each on 16 vCPUs (AMD EPYC), summing to 4.1 min.", "Together these used 1.8 vCPU-hours."]}}